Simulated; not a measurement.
{"formula": "Sc4Pd7Si2", "space_group": "Pbam", "property": "electric field gradients and quadrupole couplings", "method": {"name": "r²SCAN", "program": "our DFT code", "known_error": "In our tests on 74 crystals, 83 quadrupole couplings of various elements lay typically 10% from the measured ones, and within 25% four times in five, though small ones can be far off."}, "notes": ["The gradients are for atoms at rest. Vzz is the tensor's principal value of largest size. A coupling is the size of eQVzz/h, for the isotope's tabulated quadrupole moment Q (Stone, IAEA, INDC(NDS)-0833, 2021). A site's number counts its element's sites in the structure's order."], "caution": "Some of these results are doubtful; see the notes after them.", "values": {"sites": {"Sc1": {"Vzz_1e21_V_per_m2": 1.88, "asymmetry": 0.88, "Vzz_axis": "at 89° to its shortest bond (to Si)", "isotope": "45Sc", "quadrupole_coupling_size_MHz": 10.0, "highest_NQR_line_MHz": 1.97}, "Sc2": {"Vzz_1e21_V_per_m2": 1.19, "asymmetry": 0.89, "Vzz_axis": "at 50° to its shortest bond (to Pd)", "isotope": "45Sc", "quadrupole_coupling_size_MHz": 6.33, "highest_NQR_line_MHz": 1.24}, "Pd1": {"Vzz_1e21_V_per_m2": -7.66, "asymmetry": 0.53, "isotope": "105Pd", "quadrupole_coupling_size_MHz": 122, "highest_NQR_line_MHz": 34.9}, "Pd2": {"Vzz_1e21_V_per_m2": -1.73, "asymmetry": 0.25, "isotope": "105Pd", "quadrupole_coupling_size_MHz": 27.6, "highest_NQR_line_MHz": 8.17}, "Pd3": {"Vzz_1e21_V_per_m2": -5.9, "asymmetry": 0.93, "isotope": "105Pd", "quadrupole_coupling_size_MHz": 94.2, "highest_NQR_line_MHz": 25.2}, "Pd4": {"Vzz_1e21_V_per_m2": 3.83, "asymmetry": 0.84, "isotope": "105Pd", "quadrupole_coupling_size_MHz": 61.2, "highest_NQR_line_MHz": 16.6}, "Si": {"Vzz_1e21_V_per_m2": -1.29, "asymmetry": 0.79}}}, "structure": {"cell": {"a": 6.546, "b": 16.473, "c": 3.924}, "sites": [["Sc", "4g", 0.0245, 0.2885, 0], ["Sc", "4g", 0.2176, 0.539, 0], ["Pd", "2b", 0, 0, 0.5], ["Pd", "4g", 0.0927, 0.8844, 0], ["Pd", "4h", 0.0908, 0.4215, 0.5], ["Pd", "4h", 0.209, 0.1666, 0.5], ["Si", "4h", 0.1666, 0.8094, 0.5]], "relaxed_in": "r²SCAN", "starting_structure": "a guess, made by putting other elements into another crystal's structure, and relaxing or resizing it with learned potentials"}, "ground_state": {"method": "r²SCAN", "program": "our DFT code", "energy_above_hull_meV_per_atom": 9, "magnetic_order": "none"}, "notes_on_the_results": {"notes": ["The gradient at Pd1, Pd2, Pd3 and Pd4 is what is left of large parts that cancel. In our repeats of gradients over 0.3 × 10²¹ V/m² that passed our other checks, our DFT code's and VASP's sizes differed by over a quarter at 3 of 36 sites of Pd and 12 of 55 of Pt.", "At Pd1, Pd2, Pd3, Pd4 and Si, a coarser mesh of k-points may change the gradient by up to a quarter, or by 0.04 × 10²¹ V/m² where it is small.", "Where the asymmetry is near 1, Vzz's sign and axis say little."]}, "run_times": {"this_property": ["Our DFT code, r²SCAN single point with electric field gradients, 2 runs (26 atoms): 18 s (224 k-points) and 27 s (120 k-points) on 16 vCPUs."]}}